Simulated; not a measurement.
{"formula": "Ho4RuBr5", "space_group": "P4_2/nnm", "property": "effective masses", "method": {"name": "r²SCAN+rVV10 without spin–orbit coupling or phonons, as the bare bands' conductivity masses, averaged over each edge's carriers at 300 K", "program": "Our DFT code and BoltzTraP2 26.3.1"}, "notes": ["A carrier's mass is the harmonic mean over directions.", "The distance to the next band is the least at one k-point, among the states within 0.1 eV of the edge.", "A density-of-states mass gives the effective density of states at 300 K, and can lie under the conductivity mass where a band isn't parabolic.", "Real 4f levels, which are left out, can lie within the gap, and then take the place of a band edge.", "The remaining notes are on the crystal's structure and ground state.", "Ho is calculated as trivalent, with its 4f electrons held in the core, so their moment and levels are left out. Its PAW file is pslibrary's, regenerated with an added f projector that was set by agreement with VASP."], "caution": "Some of these results are doubtful; see the notes after them.", "structure": {"origin_choice": 2, "cell": {"a": 11.569, "c": 16.836}, "sites": [["Ho", "8m", 0.1176, 0.8824, 0.3435], ["Ho", "8m", 0.1366, 0.8634, 0.0216], ["Ho", "16n", 0.0805, 0.1331, 0.8267], ["Ru", "8m", 0.1471, 0.8529, 0.1797], ["Br", "8k", 0.1198, 0.1198, 0], ["Br", "8m", 0.1126, 0.8874, 0.838], ["Br", "8m", 0.122, 0.878, 0.5215], ["Br", "16n", 0.124, 0.1509, 0.3396]], "relaxed_in": "r²SCAN+rVV10", "starting_structure": "a calculated one from the Materials Project"}, "values": {"electron_mass_mₑ": 5.1, "electron_masses_by_direction_mₑ": {"in the ab plane": 4.1, "along c": 11}, "electron_density_of_states_mass_mₑ": 4.2, "effective_density_of_conduction_states_at_300_K_per_cm3": 2.1e+20, "conduction_bottom_at": "Γ", "distance_to_the_next_conduction_band_eV": 0.0, "hole_mass_mₑ": 1.7, "hole_masses_by_direction_mₑ": {"in the ab plane": 1.8, "along c": 1.6}, "hole_density_of_states_mass_mₑ": 1.3, "effective_density_of_valence_states_at_300_K_per_cm3": 3.9e+19, "valence_top_at": "A", "distance_to_the_next_valence_band_eV": 0.01}, "ground_state": {"method": "r²SCAN+rVV10", "program": "our DFT code", "energy_above_hull_meV_per_atom": 0, "magnetic_order_without_4f_moments": "none"}, "notes_on_the_results": {"notes": ["The gap of these bands, 0.36 eV, is well under HSE06's, 0.75, but HSE06 can overstate the gaps of such compounds, so either may be the nearer.", "The remaining notes are on the crystal's structure and ground state.", "In r²SCAN+rVV10, a gap as narrow as this crystal's is often half the real one, or less."], "on_the_method": {"known_error": "We have no test on bands as narrow as its electrons', whose masses depend strongly on the functional, and whose real carriers often hop as small polarons."}}, "run_times": {"this_property": ["Our DFT code, r²SCAN+rVV10 single point with band energies, 6 runs (80 atoms, 18 k-points): from 49 s (bands at 3 k-points) to 21 min (bands at 320 k-points) on 16 vCPUs (Intel Xeon), summing to 53 min.", "BoltzTraP2, band interpolation and Boltzmann transport (80 atoms, 20 bands, 97 irreducible k-points): 5 s on 4 vCPUs (AMD EPYC).", "Together these used 14 vCPU-hours."]}}